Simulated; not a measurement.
{"formula": "Mg2Mo3O8", "space_group": "P6_3mc", "property": "barrier to an ion's migration", "of": {"ion": "Mg", "charge": 2, "mechanism": "vacancy", "path": "the easiest"}, "method": {"name": "r²SCAN+U (U = 2.7 eV on Mo) in a supercell, on paths from nudged elastic bands in the learned potential PET-MAD", "program": "The DFT code, with UPET 0.3.1 and ASE 3.30 for the paths", "known_error": "For doubly charged ions in crystals without moments we have compared only four barriers with measurements, which plain r²SCAN missed by 0.1 to 0.3 eV, three of them too low."}, "notes": ["The barrier is the least energy, above the lowest form of one isolated vacancy, at which the hops that were found join into an endless path. The energy to make the vacancy, its binding to other defects, and zero-point motion are left out.", "The supercell has 78 atoms and repeats every 9.9 Å, with the crystal's lattice held. The vacancy is made by removing Mg²⁺, against a uniform background charge, so no polaron goes with it.", "The potential's own values and the size corrections come from structures that the learned potential PET-MAD relaxed and DFT didn't. The potential was trained on r²SCAN, and has no notion of charge.", "Each energy has its own size correction, for the strain between the defect and its periodic copies, which the potential finds in a cell of 234 atoms. By a sum over point charges, the charge's interaction with its copies makes the barrier too high by about 0.8 eV divided by the static permittivity, which wasn't calculated.", "An element's sites are numbered in the order in which the structure lists them.", "Fixed settings of the search for hops, unless a run says otherwise: BFGS relaxes the defect's forms to 0.015 eV/Å or for 150 steps, whichever comes first. A band starts with 5 to 9 images between its ends, and has springs of 1 eV/Å² and the improved tangent. FIRE moves it to 0.3 eV/Å or for 25 steps, and then, with its top image climbing and looser limits for the others, to 0.04 eV/Å or for 80 steps. A band that passes a resting place is split there. A top image that hasn't settled is then moved on its own, by BFGS. A hop is given up if its ends relax to other places, if over 0.12 eV/Å is left on its top image, or if an atom jumps over 2.2 Å between images. In a larger cell BFGS relaxes each form and saddle to 0.01 eV/Å or for 110 steps, with a saddle kept from moving along its band. Any band still running 120 minutes into the search is stopped, and so is any relaxation at 180 minutes.", "Fixed settings of DFT's correction of a hop: it takes up to 10 quasi-Newton steps, which start from the potential's force constants and move no atom over 0.2 Å. They end once the next is predicted to change the energy by under 0.02 eV, or 0.06 after the last that is allowed, and that change is added. A saddle whose first forces reach 0.15 eV/Å (rms) is also tested by a step off it, if any step is left.", "The remaining notes are on the crystal's structure and ground state.", "In our tests on oxides, the gap in r²SCAN with a U missed measured ones by 0.5 eV on average, and was about as often too wide as too narrow.", "A U works against bonds between atoms of Mo or W, and favours moments in their place: in our tests with r²SCAN, it removed the pairs of MoO₂'s measured structure, and took the real La₂Mo₂O₇ from 9 to 67 meV per atom above the hull. This crystal has such bonds, so its energy above the hull is probably too high."], "caution": "Some of these results are doubtful; see the notes after them.", "values": {"barrier_eV": 1.23, "path_crosses_the_crystal": "in the ab plane", "hops_calculated_in_DFT": [{"between": "Mg1 and Mg2", "length_Å": 3.39, "saddle_above_the_lowest_form_eV": 1.23}], "neighbours_of_the_moving_ion": {"at_the_limiting_saddle": "3 O at 1.84 to 2.03 Å", "nearest_other_atom_there": "O at 2.47 Å", "nearest_O_there_had_they_not_moved": "1.58 to 2.09 Å", "nearest_O_when_it_is_on_its_lattice_site": "6 at 2.05 to 2.11 Å"}, "size_correction_in_the_barrier_eV": -0.08, "by_the_learned_potential_alone": {"barrier_eV": 1.25, "energies_along_the_limiting_hop_without_size_correction_eV": [0.0, 0.32, 0.92, 1.15, 1.11, 1.18, 1.32, 0.98, 0.41], "limiting_hop_bows_by_Å": 0.5}}, "structure": {"cell": {"a": 5.764, "c": 9.91}, "sites": [["Mg", "2b", "1/3", "2/3", 0], ["Mg", "2b", "1/3", "2/3", 0.4347], ["Mo", "6c", 0.1456, 0.8544, 0.6964], ["O", "2a", 0, 0, 0.0532], ["O", "2b", "1/3", "2/3", 0.8021], ["O", "6c", 0.1677, 0.8323, 0.3128], ["O", "6c", 0.4873, 0.5127, 0.5801]], "relaxed_in": "r²SCAN+U (U = 2.7 eV on Mo)", "starting_structure": "a measured one from the Crystallography Open Database"}, "ground_state": {"method": "r²SCAN+U", "program": "dft", "energy_above_hull_meV_per_atom": 68, "magnetic_order": "none"}, "notes_on_the_results": {"notes": ["As the potential relaxes it, without DFT, the vacancy is lowest at Mg1. It is 0.43 eV higher at Mg2.", "In the potential, and before any correction for the cell's size, the limiting hop has a resting place on the way, 0.22 eV below the saddle.", "On the potential's vacancy and saddle, r²SCAN+U found forces of 0.35 eV/Å (rms). Relaxing them in r²SCAN+U moved atoms by up to 0.04 Å. That took 1 step for the vacancy and 2 steps for the saddle.", "Joining hops into one network in all three directions takes 2.34 eV, by a calculation that rests partly on structures which only the potential relaxed.", "In the supercell the potential has 1.32 eV for the saddle that limits its own easiest path, and on the same structures, with no atom moved, a second potential, PET-OMat, has 1.45 eV.", "The search follows a limited number of forms and hops, and can miss a lower path. Of 5 candidate hops, 2 were followed to a saddle."]}, "run_times": {"this_property": ["The learned potential PET-MAD, relaxations and nudged elastic bands for a vacancy's hops (77 atoms, at least 2 paths, minima and saddles relaxed again with 233 atoms): 4.8 min on 16 vCPUs (Intel Xeon).", "The learned potential PET-MAD, finite-difference Hessian to precondition DFT's steps, 2 runs (77 atoms): 56 to 60 s each on 4 vCPUs (AMD EPYC).", "r²SCAN+U single point, 6 runs (77 atoms, 1 k-point, charged cell): 14 to 22 s each on 4 vCPUs (AMD EPYC), summing to 1.9 min.", "Together these used 92 vCPU-minutes."]}}